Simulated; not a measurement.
{"formula": "SrZnGa2Si", "space_group": "Imm2", "property": "orbital make-up of the electronic states", "method": {"name": "r²SCAN, with Löwdin's projections of the states", "program": "our DFT code", "known_error": "In our tests on 61 crystals, our DFT code and VASP agreed within 0.05 eV on a centre and 1 point on a share nine times in ten, but another choice of orbitals often changes a share by 10 to 60% of itself, and typically moves a centre by 0.1 eV, or by 0.3 for an early metal's d and 0.7 for a metal's p."}, "notes": ["Our DFT code projects the states on free atoms' orbitals, made orthogonal by Löwdin's method, and our own script averages over energy, so counts and shares are approximate.", "A shell's centre is the mean energy of the middle 80% of its filled states, over all its element's atoms, and its marks are the means around their 10% and 90% points. Its count includes its share of the bonds, so a formally empty shell has one too.", "In our tests against measurement (in arXiv:1505.05245 and arXiv:2007.11150), r²SCAN put the d states of Zn and Cd 1.6 to 3.2 eV too high.", "Energies are from the Fermi level, and states are counted down to −17 eV. A shell may have gaps between its marks, so its centre is a mean and needn't be a level. Weight in a distant band can pull a mark far out, and the centre too.", "Densities of states are of both spins, and are converged to about 5%, except beside narrow peaks and in dips. Those at the Fermi level are averaged over about 0.1 eV, so beside a steep edge they take in its tail.", "The rest of the states lies in shells that aren't named, such as most elements' outer s, or in no orbital, as between the atoms. Most metals' empty p shells aren't projected on, so their neighbours' counts and shares take in part of that weight.", "The empty d shell of Sr is projected on for the shares, and not for the counts.", "The d shell of Sr is wide enough to take in part of the neighbours' states, so its weight at the Fermi level can be too high."], "structure": {"cell": {"a": 4.35, "b": 4.433, "c": 10.374}, "sites": [["Sr", "2a", 0, 0, 0], ["Zn", "2b", 0, 0.5, 0.2496], ["Ga", "2a", 0, 0, 0.3808], ["Ga", "2b", 0, 0.5, 0.7476], ["Si", "2a", 0, 0, 0.6179]], "relaxed_in": "r²SCAN", "starting_structure": "a calculated one from the Alexandria database"}, "values": {"filled_shells": {"Zn 3d": {"electrons_per_atom": 10.0, "centre_eV": -7.74, "lower_mark_eV": -8.1, "upper_mark_eV": -7.4}, "Ga 4s": {"electrons_per_atom": 1.2, "centre_eV": -7.02, "lower_mark_eV": -10.2, "upper_mark_eV": -2.4}, "Ga 4p": {"electrons_per_atom": 2.6, "centre_eV": -3.56, "lower_mark_eV": -8.5, "upper_mark_eV": -0.9}, "Si 3p": {"electrons_per_atom": 3.4, "centre_eV": -3.34, "lower_mark_eV": -7.1, "upper_mark_eV": -1.0}}, "states_at_the_fermi_level_per_eV_per_atom": 0.2, "mean_states_per_eV_per_atom_in_ranges_from_the_fermi_level": {"−1.5 to 0 eV": 0.3, "−0.3 to 0 eV": 0.23, "0 to 0.3 eV": 0.17, "0 to 1.5 eV": 0.32}, "shares_at_the_fermi_level_percent": {"Ga 4p": 36, "Si 3p": 21, "Sr 4d": 15, "Ga 4s": 10, "Zn 3d": 1, "the rest": 17}, "states_at_the_fermi_level_per_eV_per_atom_of_its_element": {"Sr 4d": 0.15, "Zn 3d": 0.009, "Ga 4s": 0.052, "Ga 4p": 0.19, "Si 3p": 0.21}}, "ground_state": {"method": "r²SCAN", "program": "our DFT code", "energy_above_hull_meV_per_atom": 29, "magnetic_order": "none"}, "notes_on_the_results": {"notes": ["Within 1.5 eV of the Fermi level the density of states, per eV and atom and averaged over about 0.1 eV, is highest (0.49) at +1.40 eV. Within 1.5 eV of the Fermi level it is lowest (0.17) at +0.15 eV."]}, "run_times": {"this_property": ["Our DFT code, r²SCAN single point with density of states, 2 runs (5 atoms, 9×9×9 k-mesh, 16×16×16 k-mesh for the density of states): 23 to 26 s each on 16 vCPUs (AMD EPYC).", "Of these, the runs added for the analysis of the shells (methods run: r²SCAN) used 6.1 vCPU-minutes.", "Of these, the runs added for the analysis of the Fermi level (methods run: r²SCAN) used 6.9 vCPU-minutes.", "A calculation may also rest on runs that weren't added for it."]}}